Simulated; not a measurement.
{"formula": "RaSr3Pd2O4F4", "space_group": "P4mm", "property": "band gap", "method": {"name": "HSE06, without phonons or spin–orbit coupling", "program": "dft", "known_error": "We have no test on such crystals, and in our tests on nine compounds of Pd, Pt or Ir without moments, none an oxide, fluoride or chloride, HSE06 missed the measured gap by 0.3 eV on average, either way."}, "notes": ["HSE06 with spin–orbit coupling isn't set up here for magnets.", "Spin–orbit coupling, which is left out, may change this gap.", "The remaining notes are on the crystal's structure and ground state.", "Nearly all the compounds of Ra from which the hull is built are copies of like elements' compounds, so a missing competing phase is likelier than usual.", "Without a U, r²SCAN can turn an insulating oxide or halide with moments into a metal.", "r²SCAN can give a metal moments that are too large, or that the real one lacks, and can choose the wrong order."], "caution": "Some of these results are doubtful; see the notes after them.", "structure": {"cell": {"a": 4.08, "c": 13.301}, "sites": [["Ra", "1a", 0, 0, 0], ["Sr", "1a", 0, 0, 0.2818], ["Sr", "1b", 0.5, 0.5, 0.4977], ["Sr", "1b", 0.5, 0.5, 0.7603], ["Pd", "1a", 0, 0, 0.6251], ["Pd", "1b", 0.5, 0.5, 0.1412], ["O", "2c", 0.5, 0, 0.1582], ["O", "2c", 0.5, 0, 0.6308], ["F", "2c", 0.5, 0, 0.3919], ["F", "2c", 0.5, 0, 0.8678]], "relaxed_in": "r²SCAN", "starting_structure": "a guess, made by putting other elements into another crystal's structure, with its cell estimated from like compounds, by learned potentials and a fit to DFT's volumes"}, "values": {"band_gap_eV": 0.2, "gap_type": "indirect", "valence_top_at": "A", "conduction_bottom_at": "Z", "least_direct_gap_eV": 1.7, "least_direct_gap_at": "Γ", "band_gap_with_spin_orbit_eV": null}, "ground_state": {"method": "r²SCAN", "program": "dft", "energy_above_hull_meV_per_atom": 73, "band_gap_eV": 0.0, "band_gap_with_spin_orbit_eV": 0.0, "magnetic_order": "ferromagnetic", "kind_of_order_is_decided_in_this_method": false}, "notes_on_the_results": {"notes": ["HSE06 loses the moments that r²SCAN has, so its result is for a state without any."]}, "run_times": {"this_property": ["HSE06 single point with band energies, 9 runs (14 atoms, 98 k-points, spin-polarised): from 33 s to 82 s (both of those: bands at 4 k-points) on 32 vCPUs, summing to 7.5 min.", "PBEsol+U single point (14 atoms, 16 k-points, spin-polarised): 12 s on 4 vCPUs (AMD EPYC).", "HSE06 single point (14 atoms, 98 k-points, spin-polarised): 36 s on 16 vCPUs (AMD EPYC).", "Together these used 4.2 vCPU-hours."]}}